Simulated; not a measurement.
{"formula": "Mo2Ni6Cu", "space_group": "P4_2/mnm", "property": "relaxed structure and formation energy", "method": {"name": "r²SCAN", "program": "dft", "known_error": "On alloys and other crystals with few anions or none in our tests, it missed measured formation enthalpies by 0.05 eV per atom and volumes by 1.5% on average. Its competing phases and elements may have used any of our builds. Put on one zero, their energies agreed within 0.13 meV per atom in nine of ten, but about one magnetic run in fifty ended in another state."}, "notes": ["A learned potential took the relaxation's first steps, and DFT finished it. No distortion of lower symmetry was looked for, except any that an order of spins or orbitals brings, so the crystal may be unstable against one.", "The hull is built from a list of measured and predicted phases of these elements, in the same method. Most of those were relaxed by a learned potential and then loosely by DFT, which in a few left the potential's cell as it was.", "In our tests the cohesive energies of 22 transition metals missed by 0.4 eV per atom on average, and a compound carries its elements' errors in proportion.", "The states at the Fermi level are averaged over about 0.1 eV.", "A label such as Ni1 counts that element's sites, in the structure's order.", "The formation energy is relative to bcc Mo, ferromagnetic fcc Ni and fcc Cu.", "Our list of phases has no other structure of this formula, so none was compared."], "structure": {"cell": {"a": 7.643, "c": 3.567}, "sites": [["Mo", "4f", 0.3229, 0.3229, 0], ["Ni", "4g", 0.3384, 0.6616, 0], ["Ni", "8i", 0.0037, 0.6686, 0], ["Cu", "2a", 0, 0, 0]], "relaxed_in": "r²SCAN", "before_relaxation": {"source": "a calculated one from the Alexandria database", "space_group": "P4_2/mnm", "cell": {"a": 7.737, "c": 3.6}, "sites": [["Mo", "4f", 0.3232, 0.3232, 0], ["Ni", "4g", 0.3382, 0.6618, 0], ["Ni", "8i", 0.0038, 0.6689, 0], ["Cu", "2a", 0, 0, 0]]}}, "values": {"formation_energy_eV_per_atom": 0.001, "energy_above_hull_meV_per_atom": 49, "cohesive_energy_eV_per_atom": 4.78, "band_gap_eV": 0.0, "states_at_fermi_level_per_eV_per_atom": 0.5, "unenhanced_sommerfeld_coefficient_mJ_per_K2_per_mol_of_atoms": 1.17, "density_g_per_cm3": 9.68, "volume_Å3_per_atom": 11.58, "magnetic_order": "none", "dimensions_of_bonding": 3, "is_polar": false, "nearest_neighbours_Å": {"Mo–Ni": 2.49, "Ni–Cu": 2.5}, "neighbours": {"Mo": "10 Ni at 2.49 to 2.59 Å and 2 Cu at 2.62 Å [cuboctahedron]", "Ni1": "4 Mo (2 at 2.49 and 2 at 2.59 Å), 2 Cu at 2.50 Å and 6 Ni (4 at 2.54 and 2 at 2.56 Å) [cuboctahedron]", "Ni2": "3 Mo (1 at 2.50 and 2 at 2.52 Å), 1 Cu at 2.53 Å and 8 Ni at 2.54 to 2.58 Å [cuboctahedron]", "Cu": "8 Ni (4 at 2.50 and 4 at 2.53 Å) and 4 Mo at 2.62 Å [cuboctahedron]"}, "shortest_distances_of_other_pairs_Å": {"Mo–Mo": 3.57, "Cu–Cu": 3.57}, "lowest_mixture_of_other_formulas": [{"formula": "MoNi3", "space_group": "Pmmn", "share_of_atoms": 0.889, "formation_energy_eV_per_atom": -0.054, "structure_is_from": "the Materials Project"}, {"formula": "Cu", "share_of_atoms": 0.111}], "energy_above_that_mixture_meV_per_atom": 49}, "notes_on_the_results": {"notes": ["No lower state came from starting with parallel or opposed spins."]}, "run_times": {"relaxation_and_ground_state": ["The learned potential PET-OMat, first guess at the structure, which DFT may not use (18 atoms): 9 s on 4 vCPUs (Intel Xeon).", "r²SCAN single point, 7 runs (18 atoms): from 20 s (160 k-points, light settings) to 52 s (448 k-points) on 4 vCPUs (Intel Xeon), summing to 4.1 min.", "r²SCAN single point, 5 runs (spin-polarised, light settings): from 14 s (18 atoms, 160 k-points) to 87 s (36 atoms, 96 k-points) on 16 vCPUs (Intel Xeon), summing to 2.8 min.", "r²SCAN relaxation (18 atoms, 192 k-points, 6 steps): 23 s on 16 vCPUs (Intel Xeon).", "r²SCAN single point with band energies (18 atoms, 275 k-points, bands at 128 k-points): 17 s on 16 vCPUs (Intel Xeon).", "Together these used 72 vCPU-minutes."]}}